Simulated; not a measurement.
{"formula": "TiS2", "space_group": "R-3m", "property": "refractive index and optical absorption", "method": {"name": "r²SCAN+rVV10 by independent particles, moved to HSE06's gap, without excitons, local fields, phonons or spin–orbit coupling", "program": "dft", "known_error": "In our tests on 54 crystals with direct gaps over 1.2 eV, it missed the refractive index measured below the gap by 3% on average, while Abbe numbers were about a quarter too high, and absorption near the edge was often only half the measured."}, "notes": ["Local fields would lower the index and the absorption most for light polarised perpendicular to its layers. In our tests on four layered semiconductors, that index less the one within the layers was 0.2 to 0.6 too high, so a large birefringence may be half the real one, and a small one many times too small or of the wrong sign.", "The remaining notes are on the crystal's structure and ground state.", "A crystal with this formula and space group has been made, but this one began from another, predicted structure, and needn't have the same arrangement of atoms."], "caution": "The crystal's structure or ground state is in some doubt; see the notes after the results.", "structure": {"cell": {"a": 3.411, "c": 35.03}, "sites": [["Ti", "6c", 0, 0, 0.0819], ["S", "6c", 0, 0, 0.2112], ["S", "6c", 0, 0, 0.3752]], "relaxed_in": "r²SCAN+rVV10", "starting_structure": "a calculated one from the Alexandria database"}, "values": {"refractive_index_at_long_wavelengths": 3.68, "electronic_permittivity": 13.5, "refractive_index_at_589_nm": 4.24, "refractive_index_at_589_nm_by_polarisation": {"across c": 4.52, "along c": 3.62}, "birefringence_at_long_wavelengths": 1.006, "birefringence_at_589_nm": 0.907, "abbe_number": null, "onset_of_direct_absorption_at_1_per_μm_eV": 1.15, "onset_above_band_gap_eV": 0.56, "onset_of_direct_absorption_at_10_per_μm_eV": 1.24, "direct_absorption_at_589_nm_per_μm": 28, "efficiency_of_an_ideal_solar_cell_0.5_μm_thick_by_direct_absorption_percent": 11.9}, "measured": ["Measured on TiS2 (P-3m1): electronic permittivity 13.7 (in the basal plane, infrared reflectivity).", "Measured on TiS2 (P-3m1): refractive index 3.7.", "Measured on TiS2 (P-3m1): refractive index 3.79 (at 589 nm, only one index listed)."], "ground_state": {"method": "r²SCAN+rVV10", "program": "dft", "energy_above_hull_meV_per_atom": 5, "magnetic_order": "none"}, "notes_on_the_results": {"notes": ["Every transition is moved up by 0.55 eV, which makes the least direct gap 1.15 eV, as in HSE06. The band gap in HSE06 is 0.58 eV, and without phonons nothing is absorbed between the two.", "The transition across r²SCAN+rVV10's least direct gap, at Γ, is allowed: its Kane energy 2|p|²/m is 2.02 eV, as a mean over polarisations (3.0 across c and 0.00 along c). Several states lie at each end, and the Kane energy is summed over those at one end. Another strong transition lies only 0.13 eV higher, and isn't counted.", "Some polarisation reaches 1 per μm at 1.15 eV, and at 1.55 eV all of them do, a spread of 0.40 eV. By axis, it is first reached at 1.15 eV across c and 1.55 eV along c.", "Up to 8 eV, the mean ε₂, smoothed by 0.1 eV, has peaks of 21 at 2.5 eV and 12 at 5.0 eV.", "Light of 589 nm lies above the direct gap, so the index there is the real part of a complex one, which we haven't tested and which can change fast with the wavelength. The mean index doesn't rise from 656 nm to 486, where it is 4.11 and 3.70, so it has no Abbe number.", "Sunlight (AM1.5G) offers 63.1 mA/cm² above the band gap of 0.58 eV, of which a film 500 nm thick on a mirror, with no reflection at its front, absorbs 42.5 by direct transitions. With only the radiative loss of a perfect absorber with that gap, a film's efficiency would be 11.9%. With so indirect a gap a real film also absorbs with a phonon's help, as silicon does, and could be far more efficient.", "The onsets share the error of HSE06's gap. In our tests on 27 semiconductors to which it gave under 1 eV, HSE06 missed the measured gap by 0.2 eV on average.", "The remaining notes are on the crystal's structure and ground state.", "The crystal lies 5 meV per atom above another structure of this formula, one from the Materials Project in space group P-3m1.", "In r²SCAN+rVV10, a gap as narrow as this crystal's is often half the real one, or less."]}, "run_times": {"this_property": ["HSE06 single point with band energies (6 atoms, 128 k-points, bands at 1 k-point): 9 s on 16 vCPUs (AMD EPYC).", "HSE06 single point (6 atoms, 128 k-points): 7 s on 16 vCPUs (AMD EPYC).", "r²SCAN+rVV10 single point with independent-particle optics (6 atoms, 289 k-points, 58 bands, k·p interpolation between the k-points): 28 s on 4 vCPUs (AMD EPYC).", "r²SCAN+rVV10 single point with independent-particle optics (6 atoms, 289 k-points, 1 k-point for the optics, 20 empty bands): 17 s on 4 vCPUs (AMD EPYC).", "Together these used 7.3 vCPU-minutes."]}}